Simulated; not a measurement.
{"formula": "KBa2RhH8", "space_group": "P-3m1", "property": "effective masses", "method": {"name": "r²SCAN without spin–orbit coupling or phonons, as the bare bands' conductivity masses, averaged over each edge's carriers at 300 K", "program": "The DFT code and BoltzTraP2 26.3.1", "known_error": "We have no test on the edges of a gap that may lie between d levels, whose masses depend strongly on the functional."}, "notes": ["A carrier's mass is the harmonic mean over directions.", "The distance to the next band is the least at one k-point, among the states within 0.1 eV of the edge.", "Coordinates of k are in the reciprocal axes of the conventional cell.", "The remaining notes are on the crystal's structure and ground state.", "The gap in r²SCAN is typically 20 to 30% too narrow, by our tests."], "values": {"electron_mass_mₑ": 1.2, "electron_masses_by_direction_mₑ": {"in the ab plane": 1.2, "along c": 1.3}, "electron_density_of_states_mass_mₑ": 4.0, "effective_density_of_conduction_states_at_300_K_per_cm3": 2e+20, "conduction_bottom_at": "near k = (0, 0.41, 0.41)", "distance_to_the_next_conduction_band_eV": 1.01, "hole_mass_mₑ": 0.6, "hole_masses_by_direction_mₑ": {"in the ab plane": 0.54, "along c": 0.76}, "hole_density_of_states_mass_mₑ": 0.57, "effective_density_of_valence_states_at_300_K_per_cm3": 1.1e+19, "valence_top_at": "Γ", "distance_to_the_next_valence_band_eV": 1.79}, "structure": {"cell": {"a": 5.28, "c": 7.447}, "sites": [["K", "1a", 0, 0, 0], ["Ba", "2d", "1/3", "2/3", 0.2892], ["Rh", "1b", 0, 0, 0.5], ["H", "2d", "1/3", "2/3", 0.9334], ["H", "6i", 0.149, 0.851, 0.626]], "relaxed_in": "r²SCAN", "starting_structure": "a calculated one from the Alexandria database"}, "ground_state": {"method": "r²SCAN", "program": "dft", "energy_above_hull_meV_per_atom": 42, "magnetic_order": "none"}, "run_times": {"this_property": ["r²SCAN single point with band energies, 2 runs (12 atoms, 75 k-points): 6 s (bands at 1 k-point) and 9 s (bands at 50 k-points) on 4 vCPUs (Intel Xeon).", "r²SCAN single point with band energies, 4 runs (12 atoms, 75 k-points): from 7 s (bands at 241 k-points) to 9 s (bands at 320 k-points) on 16 vCPUs (Intel Xeon), summing to 33 s.", "BoltzTraP2, band interpolation and Boltzmann transport (12 atoms, 2 bands, 522 irreducible k-points): 7 s on 4 vCPUs (AMD EPYC).", "Together these used 10 vCPU-minutes."]}}